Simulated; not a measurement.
{"formula": "Ag4ZnPd3O8", "space_group": "C2/m", "property": "magnetic moments under pressure", "method": {"name": "r²SCAN, from cells of slightly less and more volume with the shape and atoms relaxed, at 0 K", "program": "dft", "known_error": "In our tests of r²SCAN on three strongly magnetic metals, the net moment's fall with pressure was within 12% of the measured one in two of them, but three times too small in YFe₂, and in 29 crystals whose d ln m/d ln V was 1 or more, another meta-GGA found no magnetic order in half, and typically differed by a factor of two in the rest."}, "notes": ["The remaining notes are on the crystal's structure and ground state.", "Without a U, r²SCAN can turn an insulating oxide or halide with moments into a metal.", "r²SCAN can give a metal moments that are too large, or that the real one lacks, and can choose the wrong order."], "caution": "Some of these results are doubtful; see the notes after them.", "structure": {"cell": {"a": 10.869, "b": 6.168, "c": 7.176, "beta": 119.62}, "sites": [["Ag", "2a", 0, 0, 0], ["Ag", "2b", 0, 0.5, 0], ["Ag", "4e", 0.25, 0.25, 0], ["Zn", "2c", 0, 0, 0.5], ["Pd", "2d", 0, 0.5, 0.5], ["Pd", "4f", 0.25, 0.25, 0.5], ["O", "4i", 0.1158, 0, 0.334], ["O", "4i", 0.375, 0, 0.6736], ["O", "8j", 0.14, 0.2572, 0.6613]], "relaxed_in": "r²SCAN", "starting_structure": "a guess, made by putting other elements into another crystal's structure, and relaxing or resizing it with learned potentials"}, "values": {"log_moment_slope_with_log_volume": null, "hydrostatic_bulk_modulus_GPa": 130}, "ground_state": {"method": "r²SCAN", "program": "dft", "energy_above_hull_meV_per_atom": 11, "magnetic_order": "ferromagnetic", "kind_of_order_is_decided_in_this_method": false}, "notes_on_the_results": {"notes": ["With 2% less and more volume (steps of 0.02 in ln V), and the shape and atoms relaxed, in the same magnetic order, the pressure changes by +2.69 and −2.49 GPa, which is a bulk modulus of 130 GPa. Each 1% of volume changes a by 0.50%, b by 0.42% and c by 0.36%, and the angles too.", "The integral of the spin density's size, which is 0.07 μB per atom, changes by −1.26% when squeezed and by +2.31% when stretched. Those make no single slope, as where the spin state changes. The squeezed side alone gives a d ln m/d ln V of 0.63 and the stretched side 1.16, and neither counts as a result.", "Its elastic constants give a hydrostatic bulk modulus of 122 GPa instead, so the modulus and any slopes are rough.", "The remaining notes are on the crystal's structure and ground state.", "The crystal's relaxation began in space group R-3m with 16 atoms in the primitive cell, and didn't keep that symmetry.", "The magnetic order is undecided, since the orders that were compared may have ended in different structures or states."]}, "run_times": {"this_property": ["r²SCAN relaxation in a fixed cell, 9 runs (16 atoms, 448 k-points, spin-polarised): from 47 s (2 steps) to 93 s (5 steps) on 16 vCPUs (AMD EPYC), summing to 11 min."]}}